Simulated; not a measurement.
{"formula": "Y2Rh5InAl2", "space_group": "P4/mbm", "property": "orbital make-up of the electronic states", "method": {"name": "r²SCAN, with Löwdin's projections of the states", "program": "our DFT code", "known_error": "In our tests on 61 crystals, our DFT code and VASP agreed within 0.05 eV on a centre and 1 point on a share nine times in ten, but another choice of orbitals often changes a share by 10 to 60% of itself, and typically moves a centre by 0.1 eV, or by 0.3 for an early metal's d and 0.7 for a metal's p."}, "notes": ["Our DFT code projects the states on free atoms' orbitals, made orthogonal by Löwdin's method, and our own script averages over energy, so counts and shares are approximate.", "A shell's centre is the mean energy of the middle 80% of its filled states, over all its element's atoms, and its marks are the means around their 10% and 90% points. Its count includes its share of the bonds, so a formally empty shell has one too.", "Energies are from the Fermi level, and states are counted down to −12 eV, or −17 for Y 4d, In 5s, In 5p and Al 3p. A shell may have gaps between its marks, so its centre is a mean and needn't be a level. Weight in a distant band can pull a mark far out, and the centre too.", "Densities of states are of both spins, and are converged to about 5%, except beside narrow peaks and in dips. Those at the Fermi level are averaged over about 0.1 eV, so beside a steep edge they take in its tail.", "The rest of the states lies in shells that aren't named, such as most elements' outer s, or in no orbital, as between the atoms. Most metals' empty p shells aren't projected on, so their neighbours' counts and shares take in part of that weight.", "The d shell of Y is wide enough to take in part of the neighbours' states, so its weight in the filled states and at the Fermi level can be too high.", "These states are calculated without spin–orbit coupling, which would split In 5p."], "values": {"filled_shells": {"Y 4d": {"electrons_per_atom": 1.9, "centre_eV": -2.63, "lower_mark_eV": -5.4, "upper_mark_eV": -0.6}, "Rh 4d": {"electrons_per_atom": 8.5, "centre_eV": -2.39, "lower_mark_eV": -4.1, "upper_mark_eV": -1.0}, "In 5s": {"electrons_per_atom": 1.1, "centre_eV": -6.08, "lower_mark_eV": -7.7, "upper_mark_eV": -3.3}, "In 5p": {"electrons_per_atom": 2.1, "centre_eV": -2.8, "lower_mark_eV": -5.5, "upper_mark_eV": -0.5}, "Al 3p": {"electrons_per_atom": 2.0, "centre_eV": -3.27, "lower_mark_eV": -5.5, "upper_mark_eV": -0.8}}, "states_at_the_fermi_level_per_eV_per_atom": 0.42, "mean_states_per_eV_per_atom_in_ranges_from_the_fermi_level": {"−1.5 to 0 eV": 0.8, "−0.3 to 0 eV": 0.48, "0 to 0.3 eV": 0.27, "0 to 1.5 eV": 0.4}, "shares_at_the_fermi_level_percent": {"Rh 4d": 46, "Y 4d": 18, "Al 3p": 11, "In 5p": 9, "In 5s": 1, "the rest": 14}, "states_at_the_fermi_level_per_eV_per_atom_of_its_element": {"Y 4d": 0.37, "Rh 4d": 0.38, "In 5s": 0.044, "In 5p": 0.39, "Al 3p": 0.24}}, "structure": {"cell": {"a": 9.924, "c": 3.458}, "sites": [["Y", "4g", 0.1756, 0.6756, 0], ["Rh", "2c", 0, 0.5, 0.5], ["Rh", "8j", 0.0682, 0.2105, 0.5], ["In", "2a", 0, 0, 0], ["Al", "4g", 0.3776, 0.8776, 0]], "relaxed_in": "r²SCAN", "starting_structure": "a calculated one from the Alexandria database"}, "ground_state": {"method": "r²SCAN", "program": "our DFT code", "energy_above_hull_meV_per_atom": 75, "magnetic_order": "none"}, "notes_on_the_results": {"notes": ["Within 1.5 eV of the Fermi level the density of states, per eV and atom and averaged over about 0.1 eV, is highest (1.74) at the lower end of that range. Within 1.5 eV of the Fermi level it is lowest (0.14) at +0.35 eV."]}, "run_times": {"this_property": ["Our DFT code, r²SCAN single point with density of states (20 atoms, 160 k-points, 931-point k-mesh for the density of states): 63 s on 16 vCPUs (Intel Xeon)."]}}